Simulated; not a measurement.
{"formula": "Y3Ru2", "space_group": "P6_3/m", "property": "Mössbauer parameters", "of": {"nucleus": "99Ru"}, "method": {"name": "r²SCAN", "program": "dft", "known_error": "In our tests its isomer shifts missed 11 measured ones by 0.06 mm/s on average, of a range of 1.9."}, "notes": ["The parameters are for atoms at rest. Velocities are for the γ ray of 89.4 keV. The coupling is eQVzz, for the excited level's tabulated quadrupole moment Q of +231 mb (Stone, IAEA, INDC(NDS)-0833, 2021). A site's number counts its element's sites in the structure's order.", "The isomer shift is against Ru metal, from the density at the nucleus by a straight line that is fitted to the measured shifts of 11 sites. Four of those are complex ions, which we calculated in salts of our own choice. We haven't compared this nucleus's calculated couplings with measured ones."], "structure": {"cell": {"a": 7.7, "c": 4.62}, "sites": [["Y", "6h", 0.3838, 0.0818, 0.25], ["Ru", "2b", 0, 0, 0], ["Ru", "2c", "1/3", "2/3", 0.25]], "relaxed_in": "r²SCAN", "starting_structure": "a calculated one from the Alexandria database"}, "values": {"sites": {"Ru1": {"isomer_shift_mm_per_s": 0.48, "quadrupole_coupling_mm_per_s": 0.81, "Vzz_1e21_V_per_m2": 10.4, "asymmetry": 0, "Vzz_axis": "along c (towards a neighbouring Ru)"}, "Ru2": {"isomer_shift_mm_per_s": 0.1, "quadrupole_coupling_mm_per_s": -0.03, "Vzz_1e21_V_per_m2": -0.43, "asymmetry": 0, "Vzz_axis": "along c"}}, "mean_isomer_shift_mm_per_s": 0.29}, "ground_state": {"method": "r²SCAN", "program": "dft", "energy_above_hull_meV_per_atom": 79, "magnetic_order": "none"}, "notes_on_the_results": {"notes": ["By Löwdin's projections, Ru1's d orbitals hold 7.48 electrons, and dxy + dx²−y² − (dxz + dyz)/2 − dz² is +0.43, with z along the axis of Vzz; Ru2's d orbitals hold 7.68 electrons, and dxy + dx²−y² − (dxz + dyz)/2 − dz² is +0.04, with z along the axis of Vzz. These counts move charge from anions to cations, so they compare only between sites with like neighbours, and to about 0.03 electron. A positive imbalance makes Vzz more positive, but uneven p orbitals, which aren't counted, often outweigh it.", "The remaining notes are on the crystal's structure and ground state.", "The crystal lies 79 meV per atom above another structure of this formula, one built by analogy with a form of Ru₂Al₃, in space group I4/mmm."]}, "run_times": {"this_property": ["r²SCAN single point with electric field gradients, 2 runs (10 atoms): 11 s (1,944 k-points) and 17 s (1,050 k-points) on 16 vCPUs.", "r²SCAN single point (10 atoms, 539 k-points): 51 s on 4 vCPUs (Intel Xeon).", "Together these used 11 vCPU-minutes."]}}